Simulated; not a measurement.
{"formula": "MgNi6As4", "space_group": "P-6m2", "property": "optical response and colour of a metal", "method": {"name": "r²SCAN", "program": "dft", "known_error": "In our tests on 21 metals, its reflectance near 633 nm missed the measured one by 4 percentage points in the median, but by 19 to 28 in copper, TiN and AuAl₂, and in an earlier test by 38 in VN."}, "notes": ["The spectrum is that of independent particles, without local fields or spin–orbit coupling. The free electrons' damping isn't calculated, but taken as 0.1 eV. The transitions between bands are smeared by 0.1 eV, and their lifetimes, which would smooth peaks and dips, are left out.", "A reflectance is a flat surface's at normal incidence, and the colour is that of its mirror reflection in daylight. They and ε are means over polarisations. The film is free-standing and has that mean ε, and the sunlight is AM1.5G. The sphere is far smaller than the wavelength, and a value for a range is a mean over photon energy.", "The lowest plasmon is taken as the first energy at which ε₁ rises through zero with an ε₂ under 2, or under 5 if that zero is sharp. The strongest peak of energy loss can lie far higher. Over 8 eV ε₁ often grazes zero, so the plasmon can be many eV wide, and another zero could have counted. Its energy hasn't been tested against measurement."], "structure": {"cell": {"a": 6.892, "c": 3.563}, "sites": [["Mg", "1a", 0, 0, 0], ["Ni", "3j", 0.5382, 0.4618, 0], ["Ni", "3k", 0.1998, 0.8002, 0.5], ["As", "1c", "1/3", "2/3", 0], ["As", "3k", 0.8179, 0.1821, 0.5]], "relaxed_in": "r²SCAN", "starting_structure": "a calculated one from the Alexandria database"}, "values": {"unscreened_plasma_energy_of_free_electrons_eV": 3.56, "least_unscreened_plasma_energy_over_polarisations_eV": 3.17, "polarisation_of_plasmon_and_onset": "along c", "lowest_plasmon_eV": 19.14, "interband_onset_eV": null, "reflectance_percent": {"450 nm": 44, "550 nm": 44, "633 nm": 49, "650 nm": 49}, "permittivity_at_633_nm": {"ε1": -0.25, "ε2": 14}, "interband_ε2": {"0.5 eV": 99, "0.75 eV": 59, "1 eV": 40, "1.25 eV": 21, "1.5 eV": 19, "2 eV": 14, "3 eV": 12, "5 eV": 8.6}, "plasmonic_quality_−ε1/ε2_at_633_nm": 0.02, "colour_CIELAB": {"L*": 73, "a*": 3, "b*": 2, "C*": 4}, "sunlight_absorbed_by_an_opaque_piece_percent": 43, "daylight_through_a_10_nm_film_percent": 33, "width_of_hyperbolic_range_eV": 0.0, "absorption_of_a_small_sphere_in_water_um2_per_um3": {"400 to 700 nm": 17, "700 to 1350 nm": 6.7}, "mean_interband_ε2_from_800_to_2500_nm": 44}, "ground_state": {"method": "r²SCAN", "program": "dft", "energy_above_hull_meV_per_atom": 41, "magnetic_order": "none"}, "notes_on_the_results": {"notes": ["The free electrons' plasma energy is 3.56 eV (3.2 across c and 4.2 along c). The plasmon is given for light polarised along c, where the crystal conducts best. That polarisation's ε₁ first rises through zero at 1.73 eV, but with an ε₂ of 12 that is too damped to count as a plasmon. The lowest zero that is sharp, or has little loss, is the plasmon at 19.14 eV.", "Up to 8 eV, the mean ε₂ of the transitions between bands has a local peak of 100 at 0.5 eV. For light polarised along c, the ε₂ of the transitions between bands is already over 1 at 0.3 eV, the lowest energy that is looked at, so no onset is given. A clear window, in which it stays under 1 just above the plasmon, is looked for only where the plasmon lies under 5 eV.", "At 633 nm, by axis, ε is −2.3 + 15i across c and 3.9 + 13i along c. Depending on the polarisation, it reflects 52% across c and 42% along c, a contrast of 11 points by the unrounded values.", "The absorption of a small sphere of it in water has no strong, clear peak between 0.5 and 5 eV, but rises to 54 μm² per μm³ by 5 eV. The sphere's plasmon needs ε₁ near −3.5 and a small ε₂.", "From 3.50 eV to 4.73 eV, ε₁ is negative for one polarisation and positive for another, and that is the widest of several such stretches. But to count as hyperbolic it has to be larger in size than ε₂ in both, and no such range is 0.05 eV wide. Within that stretch it comes nearest at 4.00 eV, where ε is −2.5 + 10i across c and 3.1 + 11i along c."]}, "run_times": {"this_property": ["r²SCAN single point with independent-particle optics (11 atoms, 588 k-points, 168 bands, k·p interpolation between the k-points): 2.5 min on 4 vCPUs (AMD EPYC)."]}}